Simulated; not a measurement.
{"kind": "the pinning of a ferroelectric domain wall by a point defect", "material": "HfO₂", "phase": "the polar orthorhombic phase (Pca2₁), with its long axis a, its polar and spacer layers of oxygen stacked along b, and its polar axis c. Its non-polar parent is taken as the cubic fluorite", "condition": "a bulk crystal strained across its polar axis, by −1% in both directions, with c relaxed, as in a film", "wall": "180° wall on (010), with the tetragonal pattern kept and the polar layers in register", "domains": "B is A under the operation (−a,b,−c) about a cation's site of the cubic fluorite. The tetragonal pattern is the oxygen columns' alternating shift along a.", "route": "As the wall moves, each oxygen stays within its own tetrahedron of cations.", "defect": "a vacancy of O, with a charge of +2", "site": "at (0.25, 0.75, 0.25) of the non-polar parent's cell. The oxygen's site has 3 cation neighbours in A and 3 in B", "method": "Plane-wave PAW DFT at 0 K, with no applied field and no zero-point energy, in our DFT code, whose builds are named with the runs below. The main method is r²SCAN+rVV10, on whose forces the structures were relaxed. The periodic cell has 216 sites and two walls, and is 45 Å long. Its vectors are held at the clean cell's, midway through a step. The defect repeats every 7.3 Å along the wall, one to 53 Å², and every energy is for that area. A uniform background balances its charge, with no correction. Its images make a charged sheet, whose field can attract a wall that is more polarisable than a domain. One wall was put at 4 places, 5.0 Å apart. At each, the defect began on its own site, wherever the switching had carried that, and its diffusion wasn't searched. Deep in a domain the defect lies 12.5 Å or more from either wall. Each time DFT relaxed it, the learned potential PET-MAD then relaxed 11 shaken copies, and DFT tried the lowest other forms that it found, and those from the wall's other places, if any. PET-MAD also relaxed up to 22 starts each time with one nearby oxygen moved by about 1 Å. DFT tried up to three low forms from those, and any like forms from the other places, short of a hop, which lowered none of the structures. Switching carries the defect along, and a wall that leaves it behind wasn't calculated. A wall's stated distance leaves out any slide or lean of under a fifth of a step. At its lowest place, the host's moves and any empty site count from a clean cell whose wall lies only about there, which can shift them by 0.1 Å or more. A climbing elastic band joins each place to the next. It began on the clean wall's path, and on another too where PET-MAD found a lower one from other orders of the moving rows. The values in r²SCAN, PBEsol, LDA and HSE06 are single points on the main method's structures, stretched to each one's own lattice, which tend to agree better than separate relaxations would. At this wall the LDA can favour the form halfway through a step, where it usually has no point. So its barriers, which count from a band's ends, can lie far under its highest climbs, as they did by 21 to 69% in three alloys that are rich in Zr. Our DFT code's energies are on a shifted 2×2×1 k-mesh, at a cutoff of 540 eV (510 in HSE06). Its search for lower electronic states was on for each of those points, which were closed shells, without spin.", "numerical_checks": "For 55 cases in AlN, GaN and ZnO, a cell of 1.5 or 2 times the area, with longer columns, changed 54 bindings by 0.012 eV on average (7% of their mean size, and 0.15 eV at most, though some under 0.04 eV rose by half or more), and one by 0.22 eV, or 46% (GaN's N vacancy with a charge of +3, which took another form in the wider cell). But the barrier through the defect, less the clean wall's, fell in 46 of the 47 that have one, on average by about 100% of its mean size, and in nine enough to change its sign. For three defects in PbTiO₃, at 2.25 times the area, those two changes were 27% and 87%. For six at HfO₂'s Pbca wall, at twice the area, they were 7% and 104%, and for a charged vacancy the second changed sign. At another of HfO₂'s (010) walls three bindings fell by 8 to 38%, most for a charged vacancy that had held the wall partway through a step. So barriers, and such bindings, hold only for the cell that is named. Other walls of fluorites, and the niobates, hadn't been compared so. In 16 cases VASP's bindings on the same structures differed by 4% on average. Three times as many shaken copies changed none of 15 defects in AlN, HfO₂ and PbTiO₃ by over 1 meV, but shakes can miss a lower form altogether. Only fluorites can have had such starts, and the method says if they did. ", "series": ["The 180° wall on (010), with the tetragonal pattern kept and the polar layers in register, moving so that each oxygen stays within its own tetrahedron of cations, in HfO₂, a bulk crystal strained across its polar axis, by −1% in both directions, with c relaxed, as in a film, with a defect at (0.25, 0.75, 0.25) of the non-polar parent's cell, in a supercell of 216 sites, changing the defect", "The 180° wall on (010), with the tetragonal pattern kept and the polar layers in register, moving so that each oxygen stays within its own tetrahedron of cations, in HfO₂, with a vacancy of O, with a charge of +2, at (0.25, 0.75, 0.25) of the non-polar parent's cell, changing the biaxial strain"], "lab_check": "No measured wall energy, barrier or binding energy was found for HfO₂ or ZrO₂, so these values are unchecked. Of the first twelve 180° walls calculated in Hf₀.₅Zr₀.₅O₂, the main method's lowest is the one that is locally Pbca, which is the one that has been imaged (PMC8814215). That is a weak test, since earlier calculations agree. A preprint's line scans find more La at two of HfO₂'s walls than in the domains (arXiv:2603.15041), and our mark, set beforehand, was that La paired with a vacancy binds by over 0.05 eV at more than half of the walls. It does so at four of the six that were calculated, one of them by only 0.07 eV, and the other two give no binding, since the vacancy hops. That too is weak, as it tests only a sign, and our rule for telling a hop was settled after those runs.", "doubts": ["Some of these results are doubtful; see the notes after them."], "frame": "The wall lies in the xy plane, with the domain A above it and B below, and a step moves it upwards, so that B grows. From the non-polar parent, A's cations are shifted against its anions towards +x, and B's towards −x, and at a 90° wall both towards +z as well. A row is a line of atoms along x.", "meanings": "The binding energy is how far the lowest of the wall's places lies below the defect deep in the domain that it prefers. It's about zero or negative for a defect that repels the wall. It's counted from the named site, and another may be far lower even in a domain. The highest climb is the largest rise from any place to a later one as the wall passes, where steps beyond those calculated are taken to have the clean barrier.", "binding_energy_eV": {"r²SCAN+rVV10": 0.663, "r²SCAN": 0.571, "PBEsol": 0.591, "LDA": 0.702, "HSE06": 0.578}, "energy_deep_in_B_less_that_deep_in_A_eV": {"r²SCAN+rVV10": -0.021, "r²SCAN": -0.021, "PBEsol": -0.021, "LDA": -0.023, "HSE06": -0.021}, "clean_wall's_barrier_eV": {"r²SCAN+rVV10": 0.213, "r²SCAN": 0.235, "PBEsol": 0.182, "LDA": 0.128, "HSE06": 0.193}, "highest_climb_to_pass_the_defect_upwards_and_downwards_eV": {"r²SCAN+rVV10": [0.876, 0.897], "r²SCAN": [0.806, 0.827], "PBEsol": [0.773, 0.794], "LDA": [0.829, 0.852], "HSE06": [0.771, 0.792]}, "agreement": "The methods agree on the sign of the defect's binding energy to the wall, and span 19% of the largest value. The methods agree on the sign of the highest climb to pass the defect, in the harder direction, less the clean wall's barrier, and span 18% of the largest value.", "as_the_wall_passes": {"states": ["defect deep in A", "wall 7.5 Å below the defect", "top of band 1", "wall about centred on the defect", "top of band 2", "wall 7.4 Å above the defect", "defect deep in B"], "energies_eV": {"r²SCAN+rVV10": [0.0, -0.081, -0.028, -0.685, -0.028, -0.081, -0.021], "r²SCAN": [0.0, -0.062, 0.019, -0.592, 0.018, -0.062, -0.021], "PBEsol": [0.0, -0.088, -0.018, -0.612, -0.019, -0.087, -0.021], "LDA": [0.0, -0.132, -0.103, -0.725, -0.103, -0.13, -0.023], "HSE06": [0.0, -0.087, -0.039, -0.599, -0.04, -0.085, -0.021]}}, "in_r²SCAN+rVV10": {"clean_wall_energy_mJ_per_m2": 465, "single_domain": {"lattice_Å": {"a": 5.179, "b": 4.967, "c": 5.076}, "tensile_stress_GPa": {"a": -5.3, "b": -5.1, "c": 0.0}, "change_of_polarisation_as_the_wall_passes_by_Berry_phases_µC_per_cm2": 114.3}, "deep_in_A": {"a vacancy of O": {"distances_of_the_nearest_counter_ions_from_the_empty_site_Å": [2.26, 2.28, 2.35, 3.21]}, "furthest_move_of_a_host_atom": "O, by 0.38 Å"}, "deep_in_B": {"a vacancy of O": {"distances_of_the_nearest_counter_ions_from_the_empty_site_Å": [2.27, 2.28, 2.35, 3.21]}, "furthest_move_of_a_host_atom": "O, by 0.37 Å"}, "at_the_lowest_of_the_wall's_places": {"a vacancy of O": {"distances_of_the_nearest_counter_ions_from_the_empty_site_Å": [2.14, 2.16, 2.56, 2.58]}, "furthest_move_of_a_host_atom": "O, by 0.56 Å"}}, "from_the_last_filled_level_to_the_first_empty_one_on_the_k-mesh_deep_in_A_deep_in_B_and_at_the_lowest_place_eV": {"about": "The charged sheet bends the bands across this cell, which can narrow these by 1 eV or more, and in a squat cell its images can widen them. So they're neither the crystal's gap nor a lone defect's level.", "r²SCAN+rVV10": [2.78, 2.77, 3.42], "HSE06": [3.71, 3.71, 4.4], "with_the_walls_and_no_defect": {"r²SCAN+rVV10": 5.06, "HSE06": 6.19}}, "structure_in_r²SCAN+rVV10": {"about": "The atoms within 3.9 Å of the defect at the lowest of the wall's places, in Å from it.", "atoms": ["O -0.049 -0.571 -2.056", "Hf 1.290 0.984 1.397", "O 0.012 -0.570 2.067", "Hf -1.325 0.985 -1.387", "O -0.018 2.311 0.005", "O 2.289 -0.605 0.169", "O -2.327 -0.604 -0.157", "Hf 1.388 -1.742 -1.255", "Hf -1.422 -1.744 1.265", "O -0.018 -2.617 0.004", "O 0.174 1.985 -2.460", "O -0.208 1.986 2.469", "O 2.552 1.927 0.025", "O -2.588 1.927 -0.017", "O 2.587 -0.131 -2.483", "O 2.396 -0.097 2.716", "O -2.625 -0.133 2.495", "O -2.433 -0.095 -2.705"]}, "notes_on_the_results": {"doubts": ["At 2 of its places the flat wall was no minimum, and all or part of it moved with no barrier.", "At its lowest place the wall is partway through a step. Holding it there costs more for a larger area, so the binding depends on the defects' spacing."]}, "run_times": ["r²SCAN+rVV10 relaxation of the unit cell in our DFT code, with starts or steps proposed by the learned potential PET-MAD, and its Berry phases, 2 runs (12 atoms): 73 to 95 s each on 8 vCPUs (AMD EPYC).", "r²SCAN+rVV10 relaxations and elastic bands of a clean wall in our DFT code, with starts or steps proposed by the learned potential PET-MAD and a rough term for long-range fields (108 atoms): 9,140 s on 16 vCPUs (Intel Xeon).", "r²SCAN+rVV10 single points in our DFT code, with a search for lower electronic states, 3 runs (108 to 216 atoms): 713 to 6,569 s each on 16 vCPUs (AMD EPYC, Intel Xeon).", "r²SCAN+rVV10 relaxations and elastic bands of the clean wall in the defect's cell, in our DFT code, with starts or steps proposed by the learned potential PET-MAD (216 atoms): 5,732 s on 32 vCPUs (Intel Xeon).", "r²SCAN+rVV10 relaxations of the defect with the wall at one place, in our DFT code, with starts or steps proposed by the learned potential PET-MAD, 6 runs (215 atoms): 678 to 3,135 s each on 16 vCPUs (AMD EPYC, Intel Xeon).", "r²SCAN+rVV10 relaxations in our DFT code, where the defect's forms at the wall's places differed, from each other's (215 atoms): 2,827 s on 16 vCPUs (Intel Xeon).", "a search by the learned potential PET-MAD for forms of the defect with one anion moved far, and r²SCAN+rVV10 relaxations in our DFT code of any low ones, 6 runs: 207 to 371 s each on 16 vCPUs (AMD EPYC, Intel Xeon).", "r²SCAN+rVV10 elastic bands of one step of the wall, in our DFT code, with starts or steps proposed by the learned potential PET-MAD, 2 runs (215 atoms): 4,988 to 5,864 s each on 16 vCPUs (Intel Xeon).", "r²SCAN relaxation of the unit cell in our DFT code, with starts or steps proposed by the learned potential PET-MAD, and its Berry phases, 2 runs (12 atoms): 61 to 95 s each on 8 vCPUs (AMD EPYC).", "r²SCAN single points in our DFT code, with a search for lower electronic states, 2 runs (215 to 216 atoms): 1,873 to 7,895 s each on 16 vCPUs (AMD EPYC, Intel Xeon).", "PBEsol relaxation of the unit cell in our DFT code, with starts or steps proposed by the learned potential PET-MAD, and its Berry phases, 2 runs (12 atoms): 63 to 70 s each on 8 vCPUs (AMD EPYC).", "PBEsol single points in our DFT code, with a search for lower electronic states, 2 runs (215 to 216 atoms): 318 to 533 s each on 16 vCPUs (AMD EPYC).", "LDA relaxation of the unit cell in our DFT code, with starts or steps proposed by the learned potential PET-MAD, and its Berry phases, 2 runs (12 atoms): 55 to 97 s each on 8 vCPUs (AMD EPYC).", "LDA single points in our DFT code, with a search for lower electronic states, 2 runs (215 to 216 atoms): 938 to 1,158 s each on 16 vCPUs (Intel Xeon).", "HSE06 relaxation of the unit cell in our DFT code, with starts or steps proposed by the learned potential PET-MAD, 2 runs (12 atoms): 63 to 91 s each on 8 vCPUs (AMD EPYC).", "HSE06 single points in our DFT code, with a search for lower electronic states (216 atoms): 6,193 s on 32 vCPUs (Intel Xeon).", "HSE06 single points in our DFT code, with a search for lower electronic states (215 atoms): 237 s on one H100."]}